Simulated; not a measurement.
{"formula": "C11H5N3O4", "space_group": "P-1", "property": "orbital make-up of the electronic states", "method": {"name": "r²SCAN+rVV10, with Löwdin's projections of the states", "program": "our DFT code", "known_error": "In our tests on 61 crystals, our DFT code and VASP agreed within 0.05 eV on a centre and 1 point on a share nine times in ten, but another choice of orbitals often changes a share by 10 to 60% of itself, and typically moves a centre by 0.1 eV, or by 0.3 for an early metal's d and 0.7 for a metal's p."}, "notes": ["Our DFT code projects the states on free atoms' orbitals, made orthogonal by Löwdin's method, and our own script averages over energy, so counts and shares are approximate.", "A shell's centre is the mean energy of the middle 80% of its filled states, over all its element's atoms, and its marks are the means around their 10% and 90% points. Its count includes its share of the bonds, so a formally empty shell has one too.", "Energies are from the valence-band top, and states are counted down to −12 eV. A shell may have gaps between its marks, so its centre is a mean and needn't be a level. Weight in a distant band can pull a mark far out, and the centre too.", "The shares of the highest filled and the lowest empty state are means over any states that are degenerate with them. Those within 0.3 eV can differ, since a flatter band nearby can outweigh that state.", "The rest of the states lies in shells that aren't named, such as most elements' outer s, or in no orbital, as between the atoms."], "caution": "Some of these results are doubtful; see the notes after them.", "values": {"filled_shells": {"C 2p": {"electrons_per_atom": 2.5, "centre_eV": -5.7, "lower_mark_eV": -10.3, "upper_mark_eV": -1.8}, "H 1s": {"electrons_per_atom": 0.6, "centre_eV": -6.24, "lower_mark_eV": -9.9, "upper_mark_eV": -3.1}, "O 2p": {"electrons_per_atom": 4.3, "centre_eV": -4.64, "lower_mark_eV": -9.2, "upper_mark_eV": -1.5}, "N 2p": {"electrons_per_atom": 2.9, "centre_eV": -4.25, "lower_mark_eV": -8.4, "upper_mark_eV": -2.4}}, "shares_within_0.3_eV_of_the_valence_band_top_percent": {"C 2p": 51, "O 2p": 36, "N 2p": 6, "H 1s": 5, "the rest": 2}, "shares_within_0.3_eV_of_the_conduction_band_bottom_percent": {"C 2p": 48, "O 2p": 28, "N 2p": 22, "the rest": 2}, "shares_of_the_highest_filled_state_percent": {"C 2p": 46, "O 2p": 40, "N 2p": 6, "H 1s": 5, "the rest": 2}, "shares_of_the_lowest_empty_state_percent": {"C 2p": 54, "O 2p": 23, "N 2p": 20, "the rest": 2}}, "structure": {"cell": {"a": 7.028, "b": 8.338, "c": 9.265, "alpha": 85.69, "beta": 67.25, "gamma": 80.73}, "sites": [["C", "2i", 0.0522, 0.0971, 0.1475], ["C", "2i", 0.0525, 0.2198, 0.0291], ["C", "2i", 0.0614, 0.4245, 0.7748], ["C", "2i", 0.0841, 0.0613, 0.6173], ["C", "2i", 0.1045, 0.9214, 0.7108], ["C", "2i", 0.1274, 0.6074, 0.1095], ["C", "2i", 0.1366, 0.7082, 0.9836], ["C", "2i", 0.1961, 0.4538, 0.2962], ["C", "2i", 0.2405, 0.2565, 0.9103], ["C", "2i", 0.2498, 0.3571, 0.7812], ["C", "2i", 0.2874, 0.8073, 0.6439], ["H", "2i", 0.1881, 0.0051, 0.1222], ["H", "2i", 0.2244, 0.5206, 0.3811], ["H", "2i", 0.2569, 0.3255, 0.2936], ["H", "2i", 0.285, 0.7374, 0.9017], ["H", "2i", 0.3969, 0.3807, 0.6925], ["O", "2i", 0.0255, 0.5272, 0.6669], ["O", "2i", 0.2871, 0.5252, 0.1424], ["O", "2i", 0.4066, 0.8265, 0.2019], ["O", "2i", 0.4451, 0.1627, 0.0513], ["N", "2i", 0.0665, 0.1763, 0.5429], ["N", "2i", 0.4353, 0.7137, 0.5886], ["N", "2i", 0.4392, 0.1928, 0.9204]], "relaxed_in": "r²SCAN+rVV10", "starting_structure": "a measured one from the Crystallography Open Database"}, "ground_state": {"method": "r²SCAN+rVV10", "program": "our DFT code", "energy_above_hull_meV_per_atom": 509, "magnetic_order": "none"}, "notes_on_the_results": {"notes": ["What a shell has below the lowest energy that is counted, as in the 2s bands of N, O and F, is left out, so its count can be short. That limit may run through a band here, so the marks and centres of C 2p may depend on it.", "The remaining notes are on the crystal's structure and ground state.", "Its volume ends 6% smaller and its cell's b ends 6% shorter than in the measured structure from which it began. The calculation leaves out thermal and zero-point expansion.", "In our tests on crystals of molecules, so narrow a gap in r²SCAN+rVV10 was typically 25 to 40% narrower than HSE06's, which may itself be too narrow."]}, "run_times": {"this_property": ["Our DFT code, r²SCAN+rVV10 single point with density of states (46 atoms, 36 k-points, 441-point k-mesh for the density of states): 59 s on 16 vCPUs (AMD EPYC)."]}}